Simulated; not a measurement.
{"formula": "SrZnSn(PO4)2", "space_group": "P-1", "property": "Bader charges", "method": {"name": "r²SCAN, with Bader's analysis of the density", "program": "our DFT code", "known_error": "In our tests on over 100 crystals, our DFT code's and VASP's mean charges of an element differed by 0.01 e in the median, and by about 0.3 e at most, in perchlorates, where our DFT code's match a calculation with all the electrons."}, "notes": ["Sites are numbered by element in the order of the structure's list, and are given only where an element's atoms differ by 0.05 e or more.", "A Bader charge is not an oxidation state: in a salt it's usually smaller, and in an alloy it also counts how the atoms share the space.", "Our own script averages the atoms' charges, and gives any maximum of the density on a bond between two like atoms of a non-metal or metalloid to those atoms.", "The values leave out spin–orbit coupling.", "The remaining notes are on the crystal's structure and ground state.", "The gap in r²SCAN is typically 20 to 30% too narrow, by our tests."], "caution": "The crystal's structure or ground state is in some doubt; see the notes after the results.", "values": {"mean_charges_e": {"Sr": 1.72, "Zn": 1.38, "Sn": 1.48, "P": 3.87, "O": -1.54}, "charges_of_unlike_sites_e": {"O1": -1.53, "O2": -1.52, "O3": -1.58, "O4": -1.54, "O5": -1.54, "O6": -1.57, "O7": -1.52, "O8": -1.51}, "mean_basin_volumes_Å3": {"Sr": 17.6, "Zn": 11.3, "Sn": 22.1, "P": 2.8, "O": 16.2}}, "structure": {"cell": {"a": 5.344, "b": 8.291, "c": 10.247, "alpha": 119.62, "beta": 107.89, "gamma": 86.65}, "sites": [["Sr", "2i", 0.1144, 0.2467, 0.5088], ["Zn", "2i", 0.3986, 0.1935, 0.8894], ["Sn", "2i", -0.0085, 0.7239, 0.8855], ["P", "2i", 0.1808, 0.7267, 0.245], ["P", "2i", 0.451, 0.7588, 0.7365], ["O", "2i", 0.0514, 0.2962, 0.9014], ["O", "2i", 0.1332, 0.5615, 0.2698], ["O", "2i", 0.1703, 0.902, 0.3937], ["O", "2i", 0.3065, 0.2492, 0.317], ["O", "2i", 0.3044, 0.9285, 0.7501], ["O", "2i", 0.244, 0.5912, 0.633], ["O", "2i", 0.4473, 0.7145, 0.2126], ["O", "2i", 0.5942, 0.7774, 0.9041]], "relaxed_in": "r²SCAN", "starting_structure": "a calculated one from the Materials Project"}, "ground_state": {"method": "r²SCAN", "program": "our DFT code", "energy_above_hull_meV_per_atom": 38, "magnetic_order": "none"}, "notes_on_the_results": {"notes": ["The remaining notes are on the crystal's structure and ground state.", "The crystal's relaxation moved far from the starting structure."]}, "run_times": {"this_property": ["Our DFT code, r²SCAN single point with Bader charges (26 atoms, 112 k-points): 29 s on 16 vCPUs (AMD EPYC)."]}}